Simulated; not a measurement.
{"formula": "YOF", "space_group": "P4/nmm", "property": "surface energy and band edges", "of": {"face": "(1 0 0)", "termination": "YOF, with YOF at 1.93 Å beneath it as cut"}, "method": {"name": "r²SCAN on a slab, with HSE06 for the band edges that are marked so", "program": "dft", "known_error": "In our tests on ten faces, ionisation energies were on average 0.4 eV off in HSE06 and 0.8 in r²SCAN, and up to 1.1 and 1.7 too low (MgO), and seven faces' affinities 0.3 and 0.4 eV off on average, and up to 0.9 and 1.2; the surface energy is untested."}, "notes": ["The band edges are the crystal's own, and leave out the face's states in the gap.", "The cut breaks 18.8 Y–F (2.95 Å) and 9.4 Y–O (2.22 Å) bonds per nm², for the two new faces together.", "The slab is bare and stoichiometric. A learned potential (PET-OMat) chose its cut and starting positions, from which r²SCAN relaxed it, with its middle held. A reconstruction may have been missed.", "The remaining notes are on the crystal's structure and ground state.", "A crystal with this formula and space group has been made, but this one began from another, predicted structure, and needn't have the same arrangement of atoms.", "The gap in r²SCAN is typically 20 to 30% too narrow, by our tests."], "caution": "Some of these results are doubtful; see the notes after them.", "structure": {"origin_choice": 2, "cell": {"a": 3.866, "c": 5.495}, "sites": [["Y", "2c", 0.25, 0.25, 0.1971], ["O", "2a", 0.75, 0.25, 0], ["F", "2c", 0.25, 0.25, 0.5988]], "relaxed_in": "r²SCAN", "starting_structure": "a guess, made by putting other elements into a known structure and scaling its cell", "slab": {"atoms": 36, "thickness_A": 23.2, "surface_cell": {"a": 3.87, "b": 5.5, "gamma": 90.0}}}, "values": {"surface_energy_J_per_m2": null, "ionisation_energy_eV": 5.57, "electron_affinity_eV": 0.11, "ionisation_energy_hse06_eV": 6.24, "electron_affinity_hse06_eV": -0.2, "gap_at_face_eV": 4.57, "empty_surface_states_below_conduction_bottom_eV": 0.88, "tensile_surface_stress_averaged_over_directions_N_per_m": 0.2, "outer_atoms_move_out_from_slab_middle_A": {"Y": -0.17, "O": 0.26, "F": -0.18}}, "ground_state": {"method": "r²SCAN", "program": "dft", "energy_above_hull_meV_per_atom": 114, "magnetic_order": "none"}, "notes_on_the_results": {"notes": ["Relaxed in a learned potential, the crystal would itself distort in this face's cell. That may have lowered the surface energy by up to 0.58 J/m², so it isn't given as a value. The slab's free planes may have distorted too, so its other values are less sure.", "Relaxing moves O atoms by up to 1.4 Å, so the values are of a face that has rearranged, and may no longer end as it was cut.", "The surface energy isn't converged with thickness: a thinner slab gives 0.94 J/m².", "The lowest of the face's empty states lies only 0.99 eV under the vacuum level, and so may reach well outside the face.", "The surface stress isn't converged with thickness: a thinner slab gives 1.0 N/m.", "The remaining notes are on the crystal's structure and ground state.", "The crystal lies 114 meV per atom above another structure of this formula, a measured one (COD 2106385) in space group R-3m."]}, "run_times": {"this_property": ["The learned potential PET-OMat, first guess at the structure, which DFT may not use (6 atoms): 8 s on 4 vCPUs (AMD EPYC).", "The learned potential PET-OMat, screening and relaxations of candidate slabs, 4 runs (at most 128 atoms): from 97 s (1 face) to 5.0 min (12 faces) on 16 vCPUs (AMD EPYC), summing to 11 min.", "r²SCAN relaxation in a fixed cell, 7 runs (cell with vacuum): from 6 s (24 atoms, 25 k-points, 2 steps) to 79 s (72 atoms, 10 k-points, 16 steps) on 16 vCPUs (AMD EPYC), summing to 2.9 min.", "r²SCAN relaxation in a fixed cell (18 atoms, 25 k-points, cell with vacuum, 5 steps): 16 s on 4 vCPUs (AMD EPYC).", "r²SCAN single point, 11 runs: from 5 s (6 atoms, 180 k-points) to 32 s (30 atoms, 18 k-points, cell with vacuum) on 4 vCPUs (AMD EPYC), summing to 2.3 min.", "r²SCAN single point, 4 runs (cell with vacuum): from 13 s (42 atoms, 18 k-points) to 34 s (72 atoms, 12 k-points) on 16 vCPUs (AMD EPYC), summing to 80 s.", "r²SCAN single point with band energies, 4 runs (cell with vacuum): from 9 s (24 atoms, 36 k-points, bands at 23 k-points) to 76 s (72 atoms, 12 k-points, bands at 21 k-points) on 16 vCPUs (AMD EPYC), summing to 2.1 min.", "r²SCAN single point with band energies, 2 runs (6 atoms, bands at 1 k-point): 5 s (108 k-points) and 6 s (64 k-points) on 4 vCPUs (AMD EPYC).", "HSE06 single point with band energies (6 atoms, 64 k-points, bands at 1 k-point): 5 s on 16 vCPUs (AMD EPYC).", "HSE06 single point, 3 runs (cell with vacuum): from 13 s (18 atoms, 16 k-points) to 31 s (30 atoms, 8 k-points) on 16 vCPUs (AMD EPYC), summing to 63 s.", "Together these used 5.0 vCPU-hours.", "These runs were for 4 cuts of its faces together."]}}